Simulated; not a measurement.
{"material": "amorphous Si₀.₈Ga₀.₂O₁.₉ on 4H-SiC", "family": "amorphous insulators on GaN and silicon carbide", "design": {"channel": "4H-SiC", "host": "Si", "guest": "Ga", "share": 0.2, "nitrogen": 0}, "what": "one periodic stack of amorphous Si₀.₈Ga₀.₂O₁.₉ and 4H-SiC(0001), with two interfaces", "formula": "Ga8C120H24O88Si152", "method": "Quenched from the melt with the learned potential PET-MAD, and partly relaxed in r²SCAN with the channel's inner planes held. The barriers use this stack's line-up, HSE06 edges for the channel, and dielectric-dependent PBE0 edges for the vibrating glass. The channel is two mirrored halves, whose backs are capped with hydrogen and face each other across a gap.", "check_against_measurements": {"summary": "Barriers for holes were compared with 18 photoemission values from three groups, mostly of simple oxides on GaN. A change of insulator within one group's values was 0.63 eV off, against 1.03 eV for predicting no change, but among the metal oxides alone it was hardly better than predicting no change. Barriers for electrons failed the same check (1.6 eV off, no better than no change), and oxynitrides, the interface's own dipole and the other properties are unchecked.", "properties": {"barrier for holes": {"bar": "missed, with an error in a change of 0.63 eV, where 0.5 was allowed and predicting no change gives 1.03", "least_change_taken_as_resolved": "0.65 eV"}}, "failed": {"barrier for electrons": "an error in a change of 1.63 eV, against a bar of 0.50 and 1.60 for predicting no change"}}, "known_limit": "Against 12 measured cases on GaN and SiC, ten of this method's conduction edges were within about 0.8 eV, as often high as low. MgO's was about 3 eV too low, and that of an oxide of Al and Ti 1.5 eV too high. So a change in the barrier for electrons between insulators was no better than predicting none.", "caveats": ["By our own rule, a cell is partly crystallised if its cations' strongest Bragg peak is over half a perfect crystal's. Glassy ones have 0.15 to 0.4 of it, and some lie between.", "The hybrid's gaps of these glasses can miss those of real films by about 2 eV either way. Silica's is 9.9 eV against a measured 8.9 (Afanas'ev and Stesmans, 2000), and MgO's barriers on GaN are 2.3 eV for holes and 0.1 for electrons, against a measured 1.2 and 2.8 (Supardan and colleagues, 2019)."], "against_photoemission": "This very pair wasn't compared. In the check's SiO₂ on 4H-SiC, the insulator's conduction edge over the channel's valence edge is 0.13 eV above one group's measured value, and the barrier for holes is 0.88 eV above one group's measured value. This design may miss by another amount.", "quench_ps": 13.8, "partly_crystallised": false, "strongest_bragg_peak_of_the_cations": 0.205, "barriers_ev": {"electrons": 2.085, "holes": 2.998}, "r2scan_gap_at_one_k_point_ev": 2.258, "largest_force_left_ev_angstrom": 0.098, "structure_from_learned_potential": {"lattice_angstrom": [[9.228, 5.328, 0.0], [-9.228, 5.328, 0.0], [0.0, 0.0, 48.798]], "sites_fractional": [["Si", 0.0066, 0.5026, 0.5605], ["Si", 0.1613, 0.8314, 0.5615], ["Si", 0.0034, 0.011, 0.5613], ["Si", 0.1657, 0.3371, 0.5582], ["Si", 0.3402, 0.6693, 0.5615], ["Si", 0.3292, 0.1648, 0.5595], ["Si", 0.4959, 0.4955, 0.5621], ["Si", 0.6714, 0.8383, 0.563], ["Si", 0.4905, 0.9967, 0.5628], ["Si", 0.665, 0.3315, 0.5638], ["Si", 0.8336, 0.6704, 0.5625], ["Si", 0.8306, 0.1696, 0.5608], ["C", 0.1718, 0.6708, 0.5485], ["C", 0.3279, 0.9976, 0.5484], ["C", 0.1664, 0.1696, 0.5467], ["C", 0.335, 0.5023, 0.5478], ["C", 0.5041, 0.8376, 0.5494], ["C", 0.5002, 0.332, 0.5491], ["C", 0.6646, 0.6664, 0.5504], ["C", 0.8349, 0.0032, 0.5487], ["C", 0.6605, 0.1652, 0.5496], ["C", 0.8338, 0.5012, 0.5505], ["C", 0.9981, 0.8385, 0.5492], ["C", 0.9977, 0.3341, 0.5473], ["Si", 0.1681, 0.6677, 0.5099], ["Si", 0.3325, 0.9991, 0.5098], ["Si", 0.1661, 0.1664, 0.5089], ["Si", 0.3341, 0.5009, 0.5095], ["Si", 0.5011, 0.8345, 0.5104], ["Si", 0.5006, 0.3332, 0.5102], ["Si", 0.6661, 0.6666, 0.5107], ["Si", 0.8336, 0.0002, 0.51], ["Si", 0.6649, 0.1662, 0.5105], ["Si", 0.8329, 0.4998, 0.5107], ["Si", 0.9995, 0.8346, 0.5101], ["Si", 0.9993, 0.3334, 0.5093], ["C", 0.1667, 0.5, 0.4972], ["C", 0.3333, 0.8333, 0.4972], ["C", 0.1667, 1.0, 0.4972], ["C", 0.3333, 0.3333, 0.4972], ["C", 0.5, 0.6667, 0.4972], ["C", 0.5, 0.1667, 0.4972], ["C", 0.6667, 0.5, 0.4972], ["C", 0.8333, 0.8333, 0.4972], ["C", 0.6667, 1.0, 0.4972], ["C", 0.8333, 0.3333, 0.4972], ["C", 0.0, 0.6667, 0.4972], ["C", 0.0, 0.1667, 0.4972], ["Si", 0.1667, 0.5, 0.4584], ["Si", 0.3333, 0.8333, 0.4584], ["Si", 0.1667, 1.0, 0.4584], ["Si", 0.3333, 0.3333, 0.4584], ["Si", 0.5, 0.6667, 0.4584], ["Si", 0.5, 0.1667, 0.4584], ["Si", 0.6667, 0.5, 0.4584], ["Si", 0.8333, 0.8333, 0.4584], ["Si", 0.6667, 1.0, 0.4584], ["Si", 0.8333, 0.3333, 0.4584], ["Si", 0.0, 0.6667, 0.4584], ["Si", 0.0, 0.1667, 0.4584], ["C", 0.1667, 0.6667, 0.4455], ["C", 0.3333, 0.0, 0.4455], ["C", 0.1667, 0.1667, 0.4455], ["C", 0.3333, 0.5, 0.4455], ["C", 0.5, 0.8333, 0.4455], ["C", 0.5, 0.3333, 0.4455], ["C", 0.6667, 0.6667, 0.4455], ["C", 0.8333, 0.0, 0.4455], ["C", 0.6667, 0.1667, 0.4455], ["C", 0.8333, 0.5, 0.4455], ["C", 0.0, 0.8333, 0.4455], ["C", 0.0, 0.3333, 0.4455], ["Si", 0.1667, 0.6667, 0.4068], ["Si", 0.3333, 0.0, 0.4068], ["Si", 0.1667, 0.1667, 0.4068], ["Si", 0.3333, 0.5, 0.4068], ["Si", 0.5, 0.8333, 0.4068], ["Si", 0.5, 0.3333, 0.4068], ["Si", 0.6667, 0.6667, 0.4068], ["Si", 0.8333, 0.0, 0.4068], ["Si", 0.6667, 0.1667, 0.4068], ["Si", 0.8333, 0.5, 0.4068], ["Si", 0.0, 0.8333, 0.4068], ["Si", 0.0, 0.3333, 0.4068], ["C", 1.0, 0.5, 0.394], ["C", 0.1667, 0.8333, 0.394], ["C", 0.0, 0.0, 0.394], ["C", 0.1667, 0.3333, 0.394], ["C", 0.3333, 0.6667, 0.394], ["C", 0.3333, 0.1667, 0.394], ["C", 0.5, 0.5, 0.394], ["C", 0.6667, 0.8333, 0.394], ["C", 0.5, 1.0, 0.394], ["C", 0.6667, 0.3333, 0.394], ["C", 0.8333, 0.6667, 0.394], ["C", 0.8333, 0.1667, 0.394], ["Si", 1.0, 0.5, 0.3552], ["Si", 0.1667, 0.8333, 0.3552], ["Si", 0.0, 0.0, 0.3552], ["Si", 0.1667, 0.3333, 0.3552], ["Si", 0.3333, 0.6667, 0.3552], ["Si", 0.3333, 0.1667, 0.3552], ["Si", 0.5, 0.5, 0.3552], ["Si", 0.6667, 0.8333, 0.3552], ["Si", 0.5, 1.0, 0.3552], ["Si", 0.6667, 0.3333, 0.3552], ["Si", 0.8333, 0.6667, 0.3552], ["Si", 0.8333, 0.1667, 0.3552], ["C", 0.1667, 0.6667, 0.3423], ["C", 0.3333, 0.0, 0.3423], ["C", 0.1667, 0.1667, 0.3423], ["C", 0.3333, 0.5, 0.3423], ["C", 0.5, 0.8333, 0.3423], ["C", 0.5, 0.3333, 0.3423], ["C", 0.6667, 0.6667, 0.3423], ["C", 0.8333, 0.0, 0.3423], ["C", 0.6667, 0.1667, 0.3423], ["C", 0.8333, 0.5, 0.3423], ["C", 0.0, 0.8333, 0.3423], ["C", 0.0, 0.3333, 0.3423], ["H", 0.1667, 0.6667, 0.3203], ["H", 0.3333, 0.0, 0.3203], ["H", 0.1667, 0.1667, 0.3203], ["H", 0.3333, 0.5, 0.3203], ["H", 0.5, 0.8333, 0.3203], ["H", 0.5, 0.3333, 0.3203], ["H", 0.6667, 0.6667, 0.3203], ["H", 0.8333, 0.0, 0.3203], ["H", 0.6667, 0.1667, 0.3203], ["H", 0.8333, 0.5, 0.3203], ["H", 0.0, 0.8333, 0.3203], ["H", 0.0, 0.3333, 0.3203], ["Si", 1.0, 0.5049, 0.0004], ["Si", 0.1607, 0.8315, 0.9996], ["Si", 0.9964, 0.011, 0.9988], ["Si", 0.1682, 0.3418, 0.0], ["Si", 0.3304, 0.6752, 0.9996], ["Si", 0.3332, 0.1758, 0.9996], ["Si", 0.4976, 0.5044, 0.0002], ["Si", 0.6723, 0.8472, 0.9992], ["Si", 0.5003, 0.0058, 0.0065], ["Si", 0.66, 0.3409, 0.9982], ["Si", 0.8306, 0.6723, 0.9986], ["Si", 0.8394, 0.1771, 0.0007], ["C", 0.1655, 0.6715, 0.0138], ["C", 0.3307, 0.0035, 0.0114], ["C", 0.1665, 0.1715, 0.0124], ["C", 0.3346, 0.5099, 0.0126], ["C", 0.5013, 0.8387, 0.0127], ["C", 0.4981, 0.338, 0.0139], ["C", 0.6654, 0.6745, 0.0118], ["C", 0.8332, 0.0079, 0.014], ["C", 0.6667, 0.1747, 0.0116], ["C", 0.8298, 0.5039, 0.0117], ["C", 0.9984, 0.8402, 0.0114], ["C", 0.0019, 0.3405, 0.0143], ["Si", 0.166, 0.6666, 0.0519], ["Si", 0.3322, 0.0005, 0.0518], ["Si", 0.1664, 0.1676, 0.0512], ["Si", 0.3332, 0.5016, 0.0513], ["Si", 0.5005, 0.8334, 0.0521], ["Si", 0.4999, 0.3345, 0.0518], ["Si", 0.6668, 0.6681, 0.051], ["Si", 0.834, 0.0012, 0.0519], ["Si", 0.6674, 0.169, 0.0519], ["Si", 0.8322, 0.5007, 0.0509], ["Si", 0.9992, 0.8342, 0.0508], ["Si", 0.0008, 0.3345, 0.052], ["C", 0.1667, 0.5, 0.0644], ["C", 0.3333, 0.8333, 0.0644], ["C", 0.1667, 1.0, 0.0644], ["C", 0.3333, 0.3333, 0.0644], ["C", 0.5, 0.6667, 0.0644], ["C", 0.5, 0.1667, 0.0644], ["C", 0.6667, 0.5, 0.0644], ["C", 0.8333, 0.8333, 0.0644], ["C", 0.6667, 1.0, 0.0644], ["C", 0.8333, 0.3333, 0.0644], ["C", 0.0, 0.6667, 0.0644], ["C", 0.0, 0.1667, 0.0644], ["Si", 0.1667, 0.5, 0.1032], ["Si", 0.3333, 0.8333, 0.1032], ["Si", 0.1667, 1.0, 0.1032], ["Si", 0.3333, 0.3333, 0.1032], ["Si", 0.5, 0.6667, 0.1032], ["Si", 0.5, 0.1667, 0.1032], ["Si", 0.6667, 0.5, 0.1032], ["Si", 0.8333, 0.8333, 0.1032], ["Si", 0.6667, 1.0, 0.1032], ["Si", 0.8333, 0.3333, 0.1032], ["Si", 0.0, 0.6667, 0.1032], ["Si", 0.0, 0.1667, 0.1032], ["C", 0.1667, 0.6667, 0.1161], ["C", 0.3333, 0.0, 0.1161], ["C", 0.1667, 0.1667, 0.1161], ["C", 0.3333, 0.5, 0.1161], ["C", 0.5, 0.8333, 0.1161], ["C", 0.5, 0.3333, 0.1161], ["C", 0.6667, 0.6667, 0.1161], ["C", 0.8333, 0.0, 0.1161], ["C", 0.6667, 0.1667, 0.1161], ["C", 0.8333, 0.5, 0.1161], ["C", 0.0, 0.8333, 0.1161], ["C", 0.0, 0.3333, 0.1161], ["Si", 0.1667, 0.6667, 0.1548], ["Si", 0.3333, 0.0, 0.1548], ["Si", 0.1667, 0.1667, 0.1548], ["Si", 0.3333, 0.5, 0.1548], ["Si", 0.5, 0.8333, 0.1548], ["Si", 0.5, 0.3333, 0.1548], ["Si", 0.6667, 0.6667, 0.1548], ["Si", 0.8333, 0.0, 0.1548], ["Si", 0.6667, 0.1667, 0.1548], ["Si", 0.8333, 0.5, 0.1548], ["Si", 0.0, 0.8333, 0.1548], ["Si", 0.0, 0.3333, 0.1548], ["C", 1.0, 0.5, 0.1676], ["C", 0.1667, 0.8333, 0.1676], ["C", 0.0, 0.0, 0.1676], ["C", 0.1667, 0.3333, 0.1676], ["C", 0.3333, 0.6667, 0.1676], ["C", 0.3333, 0.1667, 0.1676], ["C", 0.5, 0.5, 0.1676], ["C", 0.6667, 0.8333, 0.1676], ["C", 0.5, 1.0, 0.1676], ["C", 0.6667, 0.3333, 0.1676], ["C", 0.8333, 0.6667, 0.1676], ["C", 0.8333, 0.1667, 0.1676], ["Si", 1.0, 0.5, 0.2064], ["Si", 0.1667, 0.8333, 0.2064], ["Si", 0.0, 0.0, 0.2064], ["Si", 0.1667, 0.3333, 0.2064], ["Si", 0.3333, 0.6667, 0.2064], ["Si", 0.3333, 0.1667, 0.2064], ["Si", 0.5, 0.5, 0.2064], ["Si", 0.6667, 0.8333, 0.2064], ["Si", 0.5, 1.0, 0.2064], ["Si", 0.6667, 0.3333, 0.2064], ["Si", 0.8333, 0.6667, 0.2064], ["Si", 0.8333, 0.1667, 0.2064], ["C", 0.1667, 0.6667, 0.2193], ["C", 0.3333, 0.0, 0.2193], ["C", 0.1667, 0.1667, 0.2193], ["C", 0.3333, 0.5, 0.2193], ["C", 0.5, 0.8333, 0.2193], ["C", 0.5, 0.3333, 0.2193], ["C", 0.6667, 0.6667, 0.2193], ["C", 0.8333, 0.0, 0.2193], ["C", 0.6667, 0.1667, 0.2193], ["C", 0.8333, 0.5, 0.2193], ["C", 0.0, 0.8333, 0.2193], ["C", 0.0, 0.3333, 0.2193], ["H", 0.1667, 0.6667, 0.2412], ["H", 0.3333, 0.0, 0.2412], ["H", 0.1667, 0.1667, 0.2412], ["H", 0.3333, 0.5, 0.2412], ["H", 0.5, 0.8333, 0.2412], ["H", 0.5, 0.3333, 0.2412], ["H", 0.6667, 0.6667, 0.2412], ["H", 0.8333, 0.0, 0.2412], ["H", 0.6667, 0.1667, 0.2412], ["H", 0.8333, 0.5, 0.2412], ["H", 0.0, 0.8333, 0.2412], ["H", 0.0, 0.3333, 0.2412], ["O", 0.5866, 0.3996, 0.7357], ["O", 0.3769, 0.3144, 0.7715], ["O", 0.2054, 0.6737, 0.9183], ["Si", 0.3091, 0.303, 0.8032], ["O", 0.267, 0.9073, 0.6455], ["O", 0.176, 0.0548, 0.6775], ["O", 0.5656, 0.4009, 0.6402], ["O", 0.1346, 0.813, 0.5948], ["O", 0.0479, 0.9382, 0.7246], ["O", 0.6676, 0.1756, 0.7523], ["O", 0.9783, 0.8908, 0.8293], ["O", 0.1703, 0.351, 0.9674], ["Si", 0.8619, 0.2116, 0.9035], ["O", 0.9801, 0.6102, 0.6333], ["O", 0.6566, 0.5993, 0.9205], ["O", 0.6951, 0.8535, 0.5964], ["O", 0.9368, 0.2886, 0.6844], ["O", 0.8221, 0.6733, 0.9656], ["Si", 0.9572, 0.2132, 0.7111], ["O", 0.8941, 0.1809, 0.873], ["O", 0.4031, 0.5832, 0.7359], ["Si", 0.3863, 0.6803, 0.6274], ["O", 0.8495, 0.686, 0.5961], ["O", 0.1707, 0.9055, 0.7934], ["O", 0.9033, 0.8204, 0.779], ["O", 0.6586, 0.5935, 0.7688], ["O", 0.4436, 0.7397, 0.8368], ["Si", 0.4822, 0.3392, 0.9522], ["Si", 0.4466, 0.4373, 0.6276], ["Si", 0.7284, 0.8793, 0.7083], ["O", 0.2829, 0.2922, 0.633], ["O", 0.8529, 0.1921, 0.9681], ["O", 0.8528, 0.648, 0.7263], ["O", 0.1719, 0.3307, 0.5915], ["Si", 0.1321, 0.9045, 0.6616], ["Si", 0.8297, 0.9768, 0.9459], ["O", 0.1405, 0.8136, 0.8826], ["Ga", 0.4579, 0.2067, 0.7509], ["O", 0.9464, 0.3086, 0.7355], ["O", 0.011, 0.3605, 0.6352], ["Ga", 0.4747, 0.4839, 0.7523], ["O", 0.6473, 0.4287, 0.8796], ["O", 0.8499, 0.8634, 0.927], ["Si", 0.9926, 0.7438, 0.6153], ["O", 0.5102, 0.1298, 0.6382], ["Si", 0.8136, 0.7013, 0.9332], ["O", 0.9366, 0.5336, 0.8733], ["O", 0.3459, 0.9213, 0.9278], ["Si", 0.8292, 0.8075, 0.8464], ["O", 0.2226, 0.6153, 0.6379], ["Si", 0.4986, 0.7558, 0.7304], ["O", 0.4077, 0.8742, 0.8777], ["O", 0.7868, 0.915, 0.8609], ["Si", 0.9426, 0.7909, 0.7077], ["Si", 0.1689, 0.0911, 0.7103], ["O", 0.8273, 0.4545, 0.7609], ["Si", 0.765, 0.382, 0.8736], ["O", 0.3819, 0.9526, 0.8274], ["Si", 0.8741, 0.2537, 0.6537], ["O", 0.4531, 0.5832, 0.6393], ["O", 0.4403, 0.0748, 0.7788], ["Si", 0.2801, 0.8252, 0.8991], ["O", 0.4902, 0.4816, 0.9672], ["O", 0.6287, 0.3377, 0.9649], ["O", 0.3366, 0.7104, 0.9667], ["Ga", 0.7225, 0.791, 0.7847], ["O", 0.448, 0.9779, 0.5954], ["O", 0.6731, 0.8093, 0.7397], ["Si", 0.4199, 0.9644, 0.6289], ["Si", 0.7442, 0.5327, 0.7485], ["O", 0.0645, 0.4265, 0.8269], ["Ga", 0.0178, 0.3561, 0.9518], ["O", 0.4808, 0.5382, 0.8772], ["O", 0.6341, 0.0286, 0.8467], ["O", 0.0089, 0.3384, 0.916], ["O", 0.3244, 0.1489, 0.724], ["O", 0.9747, 0.0258, 0.9661], ["Si", 0.7991, 0.0639, 0.8501], ["O", 0.8268, 0.1701, 0.5936], ["O", 0.6604, 0.3238, 0.5974], ["Si", 0.1906, 0.2047, 0.6061], ["O", 0.8214, 0.0845, 0.6473], ["Si", 0.4687, 0.8933, 0.8464], ["O", 0.039, 0.5078, 0.5926], ["O", 0.9006, 0.2882, 0.7864], ["O", 0.82, 0.8178, 0.6928], ["O", 0.0229, 0.0553, 0.5973], ["O", 0.763, 0.3153, 0.6486], ["Si", 0.6275, 0.2949, 0.6305], ["Ga", 0.5668, 0.9908, 0.7689], ["Si", 0.3252, 0.0241, 0.8054], ["O", 0.8186, 0.0508, 0.7118], ["O", 0.3671, 0.6681, 0.5942], ["O", 0.4059, 0.4531, 0.818], ["O", 0.0103, 0.5081, 0.9675], ["Ga", 0.8191, 0.022, 0.6133], ["O", 0.8586, 0.7239, 0.8708], ["Ga", 0.9439, 0.4972, 0.8307], ["O", 0.7674, 0.3455, 0.8417], ["Si", 0.5551, 0.4794, 0.8981], ["O", 0.6471, 0.909, 0.7896], ["O", 0.7985, 0.067, 0.9227], ["Si", 0.9721, 0.6911, 0.8864], ["Si", 0.0031, 0.8112, 0.8028], ["O", 0.1442, 0.2677, 0.7982], ["O", 0.0135, 0.8691, 0.6369], ["O", 0.6925, 0.7063, 0.8255], ["Si", 0.8342, 0.3047, 0.7584], ["O", 0.5584, 0.8092, 0.6985], ["O", 0.7487, 0.2715, 0.898], ["Si", 0.063, 0.5217, 0.6253], ["O", 0.4587, 0.3432, 0.9197], ["O", 0.4836, 0.4728, 0.5951], ["Ga", 0.4961, 0.6037, 0.8418], ["O", 0.9644, 0.6499, 0.812], ["O", 0.8991, 0.1245, 0.8233], ["Si", 0.256, 0.7713, 0.9465], ["O", 0.0456, 0.7767, 0.6846], ["O", 0.3488, 0.1922, 0.9663], ["O", 0.3192, 0.1661, 0.8157], ["O", 0.3004, 0.1558, 0.5928], ["O", 0.687, 0.88, 0.9662], ["O", 0.1054, 0.2036, 0.712], ["O", 0.1599, 0.8149, 0.9665], ["Si", 0.0069, 0.2796, 0.8094], ["O", 0.4731, 0.8493, 0.6369], ["O", 0.9305, 0.6696, 0.9184], ["O", 0.4425, 0.8531, 0.7446]]}, "structure_after_r2scan": {"lattice_angstrom": [[9.228, 5.328, 0.0], [-9.228, 5.328, 0.0], [0.0, 0.0, 48.798]], "sites_fractional": [["Si", 0.0077, 0.4979, 0.5608], ["Si", 0.1616, 0.8268, 0.5615], ["Si", 0.004, 0.0063, 0.5611], ["Si", 0.1662, 0.333, 0.5586], ["Si", 0.3409, 0.6651, 0.5616], ["Si", 0.3304, 0.1611, 0.5595], ["Si", 0.4966, 0.4913, 0.5623], ["Si", 0.6711, 0.834, 0.5627], ["Si", 0.4916, 0.9923, 0.5625], ["Si", 0.6664, 0.3275, 0.5642], ["Si", 0.8339, 0.6665, 0.5627], ["Si", 0.8315, 0.1659, 0.5608], ["C", 0.1721, 0.6667, 0.5486], ["C", 0.3286, 0.994, 0.5485], ["C", 0.1671, 0.1661, 0.5468], ["C", 0.3352, 0.4982, 0.548], ["C", 0.5039, 0.8335, 0.5492], ["C", 0.5015, 0.3287, 0.5493], ["C", 0.6648, 0.6623, 0.5504], ["C", 0.8356, 0.9999, 0.5486], ["C", 0.6615, 0.162, 0.5497], ["C", 0.835, 0.4978, 0.5509], ["C", 0.9986, 0.8346, 0.5492], ["C", 0.9985, 0.3305, 0.5473], ["Si", 0.1683, 0.667, 0.5101], ["Si", 0.3324, 0.9985, 0.5099], ["Si", 0.1661, 0.166, 0.509], ["Si", 0.3341, 0.5001, 0.5097], ["Si", 0.501, 0.8338, 0.5104], ["Si", 0.5009, 0.3325, 0.5103], ["Si", 0.6661, 0.6657, 0.5108], ["Si", 0.8339, 0.9998, 0.51], ["Si", 0.665, 0.1657, 0.5106], ["Si", 0.8331, 0.4991, 0.5109], ["Si", 0.9996, 0.834, 0.5102], ["Si", 0.9994, 0.3327, 0.5094], ["C", 0.1667, 0.5, 0.4972], ["C", 0.3333, 0.8333, 0.4972], ["C", 0.1667, 1.0, 0.4972], ["C", 0.3333, 0.3333, 0.4972], ["C", 0.5, 0.6667, 0.4972], ["C", 0.5, 0.1667, 0.4972], ["C", 0.6667, 0.5, 0.4972], ["C", 0.8333, 0.8333, 0.4972], ["C", 0.6667, 1.0, 0.4972], ["C", 0.8333, 0.3333, 0.4972], ["C", 0.0, 0.6667, 0.4972], ["C", 0.0, 0.1667, 0.4972], ["Si", 0.1667, 0.5, 0.4584], ["Si", 0.3333, 0.8333, 0.4584], ["Si", 0.1667, 1.0, 0.4584], ["Si", 0.3333, 0.3333, 0.4584], ["Si", 0.5, 0.6667, 0.4584], ["Si", 0.5, 0.1667, 0.4584], ["Si", 0.6667, 0.5, 0.4584], ["Si", 0.8333, 0.8333, 0.4584], ["Si", 0.6667, 1.0, 0.4584], ["Si", 0.8333, 0.3333, 0.4584], ["Si", 0.0, 0.6667, 0.4584], ["Si", 0.0, 0.1667, 0.4584], ["C", 0.1667, 0.6667, 0.4455], ["C", 0.3333, 0.0, 0.4455], ["C", 0.1667, 0.1667, 0.4455], ["C", 0.3333, 0.5, 0.4455], ["C", 0.5, 0.8333, 0.4455], ["C", 0.5, 0.3333, 0.4455], ["C", 0.6667, 0.6667, 0.4455], ["C", 0.8333, 0.0, 0.4455], ["C", 0.6667, 0.1667, 0.4455], ["C", 0.8333, 0.5, 0.4455], ["C", 0.0, 0.8333, 0.4455], ["C", 0.0, 0.3333, 0.4455], ["Si", 0.1667, 0.6667, 0.4068], ["Si", 0.3333, 0.0, 0.4068], ["Si", 0.1667, 0.1667, 0.4068], ["Si", 0.3333, 0.5, 0.4068], ["Si", 0.5, 0.8333, 0.4068], ["Si", 0.5, 0.3333, 0.4068], ["Si", 0.6667, 0.6667, 0.4068], ["Si", 0.8333, 0.0, 0.4068], ["Si", 0.6667, 0.1667, 0.4068], ["Si", 0.8333, 0.5, 0.4068], ["Si", 0.0, 0.8333, 0.4068], ["Si", 0.0, 0.3333, 0.4068], ["C", 1.0, 0.5, 0.394], ["C", 0.1667, 0.8333, 0.394], ["C", 0.0, 0.0, 0.394], ["C", 0.1667, 0.3333, 0.394], ["C", 0.3333, 0.6667, 0.394], ["C", 0.3333, 0.1667, 0.394], ["C", 0.5, 0.5, 0.394], ["C", 0.6667, 0.8333, 0.394], ["C", 0.5, 1.0, 0.394], ["C", 0.6667, 0.3333, 0.394], ["C", 0.8333, 0.6667, 0.394], ["C", 0.8333, 0.1667, 0.394], ["Si", 1.0, 0.5, 0.3552], ["Si", 0.1667, 0.8333, 0.3552], ["Si", 0.0, 0.0, 0.3552], ["Si", 0.1667, 0.3333, 0.3552], ["Si", 0.3333, 0.6667, 0.3552], ["Si", 0.3333, 0.1667, 0.3552], ["Si", 0.5, 0.5, 0.3552], ["Si", 0.6667, 0.8333, 0.3552], ["Si", 0.5, 1.0, 0.3552], ["Si", 0.6667, 0.3333, 0.3552], ["Si", 0.8333, 0.6667, 0.3552], ["Si", 0.8333, 0.1667, 0.3552], ["C", 0.1667, 0.6667, 0.3423], ["C", 0.3333, 0.0, 0.3423], ["C", 0.1667, 0.1667, 0.3423], ["C", 0.3333, 0.5, 0.3423], ["C", 0.5, 0.8333, 0.3423], ["C", 0.5, 0.3333, 0.3423], ["C", 0.6667, 0.6667, 0.3423], ["C", 0.8333, 0.0, 0.3423], ["C", 0.6667, 0.1667, 0.3423], ["C", 0.8333, 0.5, 0.3423], ["C", 0.0, 0.8333, 0.3423], ["C", 0.0, 0.3333, 0.3423], ["H", 0.1667, 0.6667, 0.3203], ["H", 0.3333, 0.0, 0.3203], ["H", 0.1667, 0.1667, 0.3203], ["H", 0.3333, 0.5, 0.3203], ["H", 0.5, 0.8333, 0.3203], ["H", 0.5, 0.3333, 0.3203], ["H", 0.6667, 0.6667, 0.3203], ["H", 0.8333, 0.0, 0.3203], ["H", 0.6667, 0.1667, 0.3203], ["H", 0.8333, 0.5, 0.3203], ["H", 0.0, 0.8333, 0.3203], ["H", 0.0, 0.3333, 0.3203], ["Si", 0.0016, 0.5001, 0.0], ["Si", 0.1621, 0.8267, 0.9992], ["Si", 0.9962, 0.0039, 0.999], ["Si", 0.1667, 0.3359, 0.9997], ["Si", 0.3315, 0.6707, 0.0001], ["Si", 0.3321, 0.1697, 0.0002], ["Si", 0.497, 0.4983, 0.9999], ["Si", 0.6727, 0.8383, 0.9994], ["Si", 0.5005, 0.0012, 0.0065], ["Si", 0.6599, 0.3346, 0.9987], ["Si", 0.8313, 0.664, 0.9988], ["Si", 0.8375, 0.1733, 0.0003], ["C", 0.1659, 0.6673, 0.0138], ["C", 0.3303, 0.9986, 0.0117], ["C", 0.1652, 0.1665, 0.0124], ["C", 0.3343, 0.5046, 0.0123], ["C", 0.503, 0.8348, 0.0127], ["C", 0.4977, 0.3336, 0.0141], ["C", 0.6659, 0.6674, 0.0118], ["C", 0.8329, 0.0036, 0.0135], ["C", 0.6658, 0.1699, 0.0122], ["C", 0.831, 0.4981, 0.0118], ["C", 0.9986, 0.8345, 0.0111], ["C", 0.0016, 0.3359, 0.0142], ["Si", 0.1658, 0.6658, 0.0517], ["Si", 0.3322, 0.9995, 0.0519], ["Si", 0.166, 0.1668, 0.0511], ["Si", 0.333, 0.5006, 0.0511], ["Si", 0.5009, 0.833, 0.0521], ["Si", 0.4998, 0.3339, 0.0518], ["Si", 0.6668, 0.6666, 0.0509], ["Si", 0.8339, 0.0008, 0.0515], ["Si", 0.6671, 0.1679, 0.052], ["Si", 0.8324, 0.4994, 0.0509], ["Si", 0.9994, 0.8331, 0.0507], ["Si", 0.0008, 0.3338, 0.0518], ["C", 0.1667, 0.5, 0.0644], ["C", 0.3333, 0.8333, 0.0644], ["C", 0.1667, 1.0, 0.0644], ["C", 0.3333, 0.3333, 0.0644], ["C", 0.5, 0.6667, 0.0644], ["C", 0.5, 0.1667, 0.0644], ["C", 0.6667, 0.5, 0.0644], ["C", 0.8333, 0.8333, 0.0644], ["C", 0.6667, 1.0, 0.0644], ["C", 0.8333, 0.3333, 0.0644], ["C", 0.0, 0.6667, 0.0644], ["C", 0.0, 0.1667, 0.0644], ["Si", 0.1667, 0.5, 0.1032], ["Si", 0.3333, 0.8333, 0.1032], ["Si", 0.1667, 1.0, 0.1032], ["Si", 0.3333, 0.3333, 0.1032], ["Si", 0.5, 0.6667, 0.1032], ["Si", 0.5, 0.1667, 0.1032], ["Si", 0.6667, 0.5, 0.1032], ["Si", 0.8333, 0.8333, 0.1032], ["Si", 0.6667, 1.0, 0.1032], ["Si", 0.8333, 0.3333, 0.1032], ["Si", 0.0, 0.6667, 0.1032], ["Si", 0.0, 0.1667, 0.1032], ["C", 0.1667, 0.6667, 0.1161], ["C", 0.3333, 0.0, 0.1161], ["C", 0.1667, 0.1667, 0.1161], ["C", 0.3333, 0.5, 0.1161], ["C", 0.5, 0.8333, 0.1161], ["C", 0.5, 0.3333, 0.1161], ["C", 0.6667, 0.6667, 0.1161], ["C", 0.8333, 0.0, 0.1161], ["C", 0.6667, 0.1667, 0.1161], ["C", 0.8333, 0.5, 0.1161], ["C", 0.0, 0.8333, 0.1161], ["C", 0.0, 0.3333, 0.1161], ["Si", 0.1667, 0.6667, 0.1548], ["Si", 0.3333, 0.0, 0.1548], ["Si", 0.1667, 0.1667, 0.1548], ["Si", 0.3333, 0.5, 0.1548], ["Si", 0.5, 0.8333, 0.1548], ["Si", 0.5, 0.3333, 0.1548], ["Si", 0.6667, 0.6667, 0.1548], ["Si", 0.8333, 0.0, 0.1548], ["Si", 0.6667, 0.1667, 0.1548], ["Si", 0.8333, 0.5, 0.1548], ["Si", 0.0, 0.8333, 0.1548], ["Si", 0.0, 0.3333, 0.1548], ["C", 1.0, 0.5, 0.1676], ["C", 0.1667, 0.8333, 0.1676], ["C", 0.0, 0.0, 0.1676], ["C", 0.1667, 0.3333, 0.1676], ["C", 0.3333, 0.6667, 0.1676], ["C", 0.3333, 0.1667, 0.1676], ["C", 0.5, 0.5, 0.1676], ["C", 0.6667, 0.8333, 0.1676], ["C", 0.5, 1.0, 0.1676], ["C", 0.6667, 0.3333, 0.1676], ["C", 0.8333, 0.6667, 0.1676], ["C", 0.8333, 0.1667, 0.1676], ["Si", 1.0, 0.5, 0.2064], ["Si", 0.1667, 0.8333, 0.2064], ["Si", 0.0, 0.0, 0.2064], ["Si", 0.1667, 0.3333, 0.2064], ["Si", 0.3333, 0.6667, 0.2064], ["Si", 0.3333, 0.1667, 0.2064], ["Si", 0.5, 0.5, 0.2064], ["Si", 0.6667, 0.8333, 0.2064], ["Si", 0.5, 1.0, 0.2064], ["Si", 0.6667, 0.3333, 0.2064], ["Si", 0.8333, 0.6667, 0.2064], ["Si", 0.8333, 0.1667, 0.2064], ["C", 0.1667, 0.6667, 0.2193], ["C", 0.3333, 0.0, 0.2193], ["C", 0.1667, 0.1667, 0.2193], ["C", 0.3333, 0.5, 0.2193], ["C", 0.5, 0.8333, 0.2193], ["C", 0.5, 0.3333, 0.2193], ["C", 0.6667, 0.6667, 0.2193], ["C", 0.8333, 0.0, 0.2193], ["C", 0.6667, 0.1667, 0.2193], ["C", 0.8333, 0.5, 0.2193], ["C", 0.0, 0.8333, 0.2193], ["C", 0.0, 0.3333, 0.2193], ["H", 0.1667, 0.6667, 0.2412], ["H", 0.3333, 0.0, 0.2412], ["H", 0.1667, 0.1667, 0.2412], ["H", 0.3333, 0.5, 0.2412], ["H", 0.5, 0.8333, 0.2412], ["H", 0.5, 0.3333, 0.2412], ["H", 0.6667, 0.6667, 0.2412], ["H", 0.8333, 0.0, 0.2412], ["H", 0.6667, 0.1667, 0.2412], ["H", 0.8333, 0.5, 0.2412], ["H", 0.0, 0.8333, 0.2412], ["H", 0.0, 0.3333, 0.2412], ["O", 0.5962, 0.3451, 0.736], ["O", 0.3899, 0.2598, 0.7728], ["O", 0.2026, 0.6314, 0.9207], ["Si", 0.3131, 0.2449, 0.8037], ["O", 0.2723, 0.8892, 0.6444], ["O", 0.1851, 0.0206, 0.6797], ["O", 0.5682, 0.3896, 0.6405], ["O", 0.1329, 0.8038, 0.5947], ["O", 0.0494, 0.8881, 0.7253], ["O", 0.6637, 0.1219, 0.7533], ["O", 0.9855, 0.8303, 0.8303], ["O", 0.1642, 0.3393, 0.9671], ["Si", 0.8596, 0.1705, 0.904], ["O", 0.9777, 0.5953, 0.6325], ["O", 0.6711, 0.556, 0.9196], ["O", 0.6947, 0.8472, 0.5958], ["O", 0.9419, 0.2535, 0.6853], ["O", 0.8262, 0.6514, 0.9658], ["Si", 0.9575, 0.1633, 0.7104], ["O", 0.8983, 0.1315, 0.8745], ["O", 0.4166, 0.5289, 0.7366], ["Si", 0.3896, 0.6702, 0.6273], ["O", 0.8494, 0.6814, 0.5964], ["O", 0.177, 0.835, 0.7955], ["O", 0.9138, 0.7645, 0.7798], ["O", 0.6691, 0.5425, 0.7683], ["O", 0.4479, 0.6871, 0.8343], ["Si", 0.4801, 0.3265, 0.9529], ["Si", 0.4494, 0.4267, 0.6277], ["Si", 0.7346, 0.8269, 0.7073], ["O", 0.2849, 0.2824, 0.6333], ["O", 0.8448, 0.1947, 0.9679], ["O", 0.8646, 0.595, 0.726], ["O", 0.1732, 0.3229, 0.5919], ["Si", 0.1377, 0.8758, 0.6621], ["Si", 0.8311, 0.9372, 0.9457], ["O", 0.1374, 0.7427, 0.8792], ["Ga", 0.4704, 0.1502, 0.752], ["O", 0.9403, 0.2459, 0.7364], ["O", 0.0139, 0.3518, 0.637], ["Ga", 0.4839, 0.4254, 0.7526], ["O", 0.6314, 0.3678, 0.8793], ["O", 0.8552, 0.8274, 0.9266], ["Si", 0.992, 0.7324, 0.6153], ["O", 0.5139, 0.1185, 0.6381], ["Si", 0.8236, 0.6667, 0.9329], ["O", 0.9234, 0.4672, 0.8746], ["O", 0.3313, 0.8838, 0.924], ["Si", 0.8344, 0.7519, 0.8467], ["O", 0.2254, 0.6057, 0.6375], ["Si", 0.5086, 0.7009, 0.7305], ["O", 0.4067, 0.8004, 0.8783], ["O", 0.8021, 0.8631, 0.8626], ["Si", 0.9507, 0.7414, 0.7077], ["Si", 0.1725, 0.0454, 0.7126], ["O", 0.8347, 0.4004, 0.7616], ["Si", 0.7491, 0.3213, 0.8731], ["O", 0.3914, 0.9049, 0.83], ["Si", 0.877, 0.238, 0.6548], ["O", 0.4549, 0.5723, 0.6394], ["O", 0.4406, 0.011, 0.7799], ["Si", 0.2754, 0.7679, 0.8981], ["O", 0.4885, 0.4714, 0.9668], ["O", 0.6268, 0.3267, 0.9654], ["O", 0.342, 0.7067, 0.9673], ["Ga", 0.7342, 0.7392, 0.7848], ["O", 0.4505, 0.9686, 0.5951], ["O", 0.686, 0.7632, 0.7393], ["Si", 0.4266, 0.9534, 0.6284], ["Si", 0.7548, 0.4803, 0.7484], ["O", 0.0614, 0.3655, 0.8274], ["Ga", 0.0127, 0.3457, 0.9511], ["O", 0.4922, 0.5069, 0.8769], ["O", 0.6405, 0.9671, 0.8488], ["O", 0.9986, 0.3095, 0.9157], ["O", 0.3262, 0.0982, 0.7268], ["O", 0.974, 0.008, 0.9659], ["Si", 0.8077, 0.0091, 0.8521], ["O", 0.8298, 0.1651, 0.5936], ["O", 0.6652, 0.3165, 0.5981], ["Si", 0.1916, 0.1967, 0.6063], ["O", 0.8217, 0.0712, 0.6465], ["Si", 0.4737, 0.8353, 0.8473], ["O", 0.0439, 0.496, 0.5927], ["O", 0.8962, 0.2209, 0.7872], ["O", 0.8245, 0.7616, 0.6926], ["O", 0.0238, 0.0477, 0.5975], ["O", 0.7651, 0.3008, 0.6502], ["Si", 0.6324, 0.2846, 0.6311], ["Ga", 0.5683, 0.9321, 0.7698], ["Si", 0.3282, 0.9634, 0.8067], ["O", 0.8215, 0.9994, 0.7081], ["O", 0.371, 0.6613, 0.5941], ["O", 0.4105, 0.3936, 0.8191], ["O", 0.0188, 0.5053, 0.9671], ["Ga", 0.8212, 0.0146, 0.6123], ["O", 0.853, 0.6582, 0.8705], ["Ga", 0.9378, 0.4318, 0.8315], ["O", 0.7561, 0.2866, 0.8412], ["Si", 0.5578, 0.4396, 0.8978], ["O", 0.6588, 0.8571, 0.7892], ["O", 0.8009, 0.0324, 0.9242], ["Si", 0.9692, 0.63, 0.8862], ["Si", 0.0078, 0.7482, 0.804], ["O", 0.1492, 0.2137, 0.7981], ["O", 0.0173, 0.8523, 0.6385], ["O", 0.6986, 0.6569, 0.8253], ["Si", 0.8338, 0.2469, 0.7594], ["O", 0.5631, 0.7509, 0.6984], ["O", 0.7319, 0.2083, 0.8968], ["Si", 0.0648, 0.5101, 0.6254], ["O", 0.4518, 0.3171, 0.9204], ["O", 0.4853, 0.464, 0.5953], ["Ga", 0.5013, 0.5532, 0.8408], ["O", 0.9591, 0.5839, 0.8126], ["O", 0.9071, 0.0668, 0.8251], ["Si", 0.249, 0.7486, 0.9464], ["O", 0.0578, 0.7399, 0.6839], ["O", 0.3459, 0.1817, 0.967], ["O", 0.3154, 0.1032, 0.8158], ["O", 0.3009, 0.1487, 0.5927], ["O", 0.6894, 0.8522, 0.9661], ["O", 0.1063, 0.1559, 0.7136], ["O", 0.1644, 0.8085, 0.966], ["Si", 0.0088, 0.2196, 0.8099], ["O", 0.4807, 0.8392, 0.6367], ["O", 0.943, 0.6357, 0.9187], ["O", 0.4503, 0.7959, 0.7449]]}, "definitions": "The barrier for holes is the channel's valence edge less the insulator's, and that for electrons is the insulator's conduction edge less the channel's. By our own rule, the glass's valence edge passes over one filled level for every 20 anions, which in oxides usually puts it 0.2 to 0.7 eV under the highest, and with nitrogen can put it further. Its conduction edge passes over up to as many empty levels that are spread over fewer than ten atoms.", "run_times": ["r²SCAN and HSE06 on the channel's crystal (8 atoms): 8 s on 16 vCPUs (Intel Xeon).", "melt, quench and vibrations of the glass with PET-MAD, 6 runs (116 atoms): 928 to 2,333 s each on 4 vCPUs (AMD EPYC, Intel Xeon).", "r²SCAN relaxation of the glass in the DFT code, 6 runs (116 atoms): 116 to 770 s each on 16 vCPUs (AMD EPYC, Intel Xeon).", "levels of the glass in the DFT code, once with HSE06 and twice with dielectric-dependent PBE0, 6 runs (116 atoms): 387 to 1,150 s each on 16 vCPUs (AMD EPYC, Intel Xeon).", "melt and quench of the insulator on the channel with PET-MAD, 10 runs (296 atoms): 733 to 2,081 s each on 16 vCPUs (AMD EPYC, Intel Xeon).", "r²SCAN relaxation of the stack in the DFT code, 10 runs (392 atoms): 234 to 680 s each on 16 vCPUs (Intel Xeon)."]}